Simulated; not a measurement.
{"film": "amorphous InGaZnO₄ of low density (4.75 g/cm³)", "defect": "one added H", "method": "Plane-wave PAW DFT in VASP 6.6.1, with the potentials In_d, Ga_d_GW, Zn, O and H, at 450 eV, in a periodic amorphous cell of about 72 metal atoms, made self-consistent at the one k-point (¼, ¼, ¼). Each run begins with a rough one in PBEsol, which in a charged cell gives a BRMIX warning, as it starts from neutral atoms. Every run is a single point at a structure that r²SCAN relaxed in our DFT code, in a cell that a learned potential had quenched. A defect's structure is a minimum from a search about one site. It needn't be the lowest there, nor its charge the stable one. The cell has one defect for about 100 O, and a uniform background cancels any charge. Its O are matched to the perfect film's by the least movement, which also names any vacant site, and a distance from the defect is from the nearest of that site and its H. r²SCAN and LAK are meta-GGAs, and HSE06 is a screened hybrid. A shift is a core electron's binding energy, as XPS sees it, less its element's mean in the perfect cell. An initial-state shift has no hole, and is that of the depth of r²SCAN's 1s level, for the metals too. A shift with the hole comes from the cost in total energy of taking an electron from one atom's O 1s, In 3d, Ga 2p or Zn 2p shell and out of the cell, while the valence electrons relax, without spin, and the atoms and the other core electrons are held. That cost less the 1s level's depth is set against its mean over eight O, or two atoms of that metal, drawn at random from the perfect cell, and the difference is added to the initial-state shift. A defect's cell is aligned with the perfect one on the levels of the half of the atoms that lie furthest from the defect. The atoms described are any hydroxyl's O, the nearest metal to any H on metal and, where electrons are trapped, the nearby metal or pair of metals whose spheres gain most s electrons in r²SCAN. Beside an H, those must also match the metals that hold the electrons in our DFT code. If that leaves no O or no metal, the most changed one is added, which is that within 4 Å whose 1s level the defect moves most, up or down. In, Ga and Zn count as bonded to O within 2.65, 2.35 and 2.5 Å, and to H within 2.45, 2.2 and 2.25, and H to O within 1.3.", "film's_making": "The film is modelled by 8 cubic, periodic and stoichiometric cells of 168 atoms, with no surface and no hydrogen of their own. A learned potential cooled each from a melt, at 10 K/ps from 1,900 to 700 K, in a swollen box that it then released, which left it less dense, with wider voids. r²SCAN relaxed the cells to zero pressure, though a cube keeps a shear stress of about 1 GPa, and aged them: it put a vacancy (neutral, and +2) or a proton at each O, or a hydride beside each metal atom, relaxed, undid that and relaxed again, and kept any form that was over 0.04 eV lower with no O–O or metal–metal bond. A wider search can still find lower ones. A sputtered or ALD film isn't made so, and its structure may differ.", "known_errors": "An initial-state shift can have the wrong sign beside a defect: in our first 450 or so defects, r²SCAN's hole added 0.4 to 1.0 eV at a hydroxyl, and took 0.3 to 1.0 eV from a metal with trapped electrons, 0.2 ± 0.1 from a hydride's metal and 0.1 ± 0.2 from an O beside a vacancy. Beside a charged defect that was alone, with no free carriers, the shifts would be roughly 0.2 eV higher for each positive charge and lower for each negative one, which can be 100% of them, and that isn't added. The few drawn atoms leave the zero of the shifts with a hole unsure by about 0.04 eV, or 8% of a shift of 0.5 eV. In five defects' cells, a cutoff of 600 eV or four k-points moved r²SCAN's shifts by at most 0.01 eV, or 2% of their mean size. Between gases, such shifts were within about 5% of those of PySCF with all electrons, though each metal had only two or three gases. No larger cell was tried, and no second code has repeated a film.", "lab_check": "Against hydroxyls' measured O 1s shifts in eight crystalline hydroxides and oxyhydroxides, r²SCAN's were 14% (0.16 eV) off on average, mostly too small, which passes our bar of 25%. LAK's and HSE06's were 12% off. In amorphous InGaZnO₄, ZnGa₂O₄ and ZnAl₂O₄, seven separations of O 1s from a metal's line, less the same in that metal's own oxide, were 92% (0.23 eV) off in r²SCAN, which misses that bar, though the sources themselves scatter by 0.1 to 0.3 eV. The shifts of metal–metal bonds in GaSe and InSe had the right sign and were 33% too small, but are too few for a test. No shift at a vacancy or a hydride was checked.", "series": "XPS shifts: added H atoms in amorphous InGaZnO₄ of low density (4.75 g/cm³)", "cell": {"name": "cell 5, site 116", "atoms_with_no_defect": "In24 Ga24 Zn24 O96", "side_Å": 13.77, "film's_density_g/cm³": 4.75}, "charge": "+1", "hydrogen_is": "a hydroxyl", "atoms_within_4_Å_of_the_defect_or_described_below,_by_their_numbers_in_this_cell,_xyz_in_Å": "H 168: 0.00 0.00 0.00; O 107: 0.73 0.46 -0.45; O 116: -1.88 -0.70 -0.32; O 154: 1.40 -1.61 1.10; Ga 42: 2.44 -0.58 -0.11; In 3: 0.11 1.88 -2.11; In 4: -2.54 1.26 -0.79; In 15: -1.37 -1.42 -2.22; In 1: 1.88 2.29 0.63; O 128: -1.49 0.65 -2.61; O 90: 2.13 0.86 2.22; O 127: -2.35 1.80 1.25; O 92: -1.29 2.97 -0.93; In 16: -2.75 -1.53 1.32; O 105: -0.25 -3.20 -1.32; Zn 59: 1.15 -3.29 0.15; O 157: 2.66 -1.49 -1.71; O 156: 3.31 1.10 -0.46; Ga 35: 2.12 -0.96 2.65; Ga 37: -1.27 3.32 0.90; O 74: 1.63 3.04 -1.36; Ga 46: 1.67 -1.03 -3.17; O 134: 0.39 3.33 1.68; O 75: 1.64 0.87 -3.35; O 98: -1.82 -1.25 3.23", "about_this_form": ["The film doesn't go back once this defect is undone, so its changes include a lasting rearrangement."], "atoms": [{"line": "O 1s of atom 107", "is": "a hydroxyl's O", "neighbours_(and_how_many_O_each_metal_has)": "Ga at 2.04 Å (5 O), In at 2.26 Å (5 O), In at 2.42 Å (6 O); H at 0.976 Å", "from_the_defect_Å": 0.98, "in_the_perfect_film": "Ga at 1.99 Å (5 O), Ga at 2.00 Å (5 O), In at 2.22 Å (5 O), In at 2.27 Å (6 O)", "moved_from_there_Å": 1.17, "initial-state_shift_in_r²SCAN_eV": 0.72, "of_which_the_change_from_the_perfect_film_eV": 1.09, "shift_with_the_hole_eV": {"r²SCAN": 1.25, "LAK": 1.41, "HSE06": 1.25}}, {"line": "In 3d of atom 15", "is": "the most changed metal within 4 Å", "neighbours": "O at 2.10, 2.11, 2.15, 2.17 and 2.29 Å; nearest metal Zn at 3.02 Å", "from_the_defect_Å": 2.97, "in_the_perfect_film": "O at 2.07, 2.16, 2.20, 2.27, 2.27 and 2.31 Å; nearest metal Ga at 2.99 Å", "moved_from_there_Å": 0.27, "initial-state_shift_in_r²SCAN_eV": 0.58, "of_which_the_change_from_the_perfect_film_eV": 0.69, "shift_with_the_hole_eV": {"r²SCAN": 0.51, "LAK": 0.53, "HSE06": 0.53}}], "other_atoms_within_4_Å": {"columns": "the atom (and its neighbours), its distance from the defect in Å, its initial-state shift in r²SCAN, and the change in that from the perfect film, in eV", "rows": ["O 116 (In3) 2.03 0.06 0.46", "O 154 (Ga2Zn) 2.40 -0.07 0.05", "Ga 42 (5 O) 2.51 0.07 0.17", "In 3 (5 O) 2.83 0.17 0.24", "In 4 (5 O) 2.95 -0.25 0.31", "In 1 (6 O, was 5 O) 3.03 -0.19 -0.20", "O 128 (In3) 3.08 -0.06 0.53", "O 90 (In2Ga) 3.19 -0.40 -0.05", "O 127 (In2Ga) 3.21 -0.55 0.10", "O 92 (In2Ga) 3.37 -0.27 0.18", "In 16 (5 O) 3.41 -0.31 0.10", "O 105 (InZn3) 3.47 0.50 0.30", "Zn 59 (4 O) 3.49 -0.23 0.05", "O 157 (Ga3) 3.49 0.39 0.69", "O 156 (In2GaZn) 3.52 0.02 -0.15", "Ga 35 (4 O) 3.53 0.09 0.01", "Ga 37 (4 O) 3.66 -0.23 0.06", "O 74 (In2Zn) 3.71 -0.59 -0.09", "Ga 46 (4 O, was 5 O) 3.73 0.47 0.54", "O 134 (InGa2) 3.75 0.18 0.01", "O 75 (InGaZn2) 3.84 0.69 0.54", "O 98 (InGa2) 3.91 -0.04 0.02"]}, "initial-state_shifts_in_r²SCAN_of_the_cell's_95_O_other_than_a_hydroxyl's": {"mean_change_from_the_perfect_film_of_the_13_within_4_Å_eV": 0.2, "greatest_eV": {"here": 1.02, "at_the_same_sites_in_the_perfect_film": 0.91}, "number_over_+0.8_eV": {"here": 6, "at_the_same_sites_in_the_perfect_film": 2}}, "rough_addition_to_the_shifts_beside_the_defect_if_it_were_alone,_with_no_background_or_free_carriers,_as_a_point_charge_in_the_film's_calculated_static_permittivity_eV": 0.3, "mean_seconds_for_one_hole_on_16_vCPUs,_with_the_last_two_starting_from_r²SCAN's_orbitals": {"the start in PBEsol": 277, "r²SCAN": 462, "LAK": 598, "HSE06": 2722}, "run_times": ["r²SCAN ground state, with core levels and field gradients, in VASP, 2 runs (168 to 169 atoms): 729 to 758 s each on 16 vCPUs (AMD EPYC, Intel Xeon).", "single points with a core hole in r²SCAN, then LAK, then HSE06, in VASP, 2 runs (169 atoms): 3,416 to 4,708 s each on 16 vCPUs (AMD EPYC, Intel Xeon).", "LAK ground state, with core levels and field gradients, in VASP (169 atoms): 982 s on 16 vCPUs (AMD EPYC).", "HSE06 ground state, with core levels and field gradients, in VASP (169 atoms): 3,220 s on 16 vCPUs (AMD EPYC)."]}